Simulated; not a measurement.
{"film": "amorphous In–Ga–Zn oxide (In:Ga:Zn = 4:1:1)", "defect": "an oxygen vacancy", "method": "Plane-wave PAW DFT in VASP 6.6.1, with the potentials In_d, Ga_d_GW, Zn, O and H, at 450 eV, in a periodic amorphous cell of about 72 metal atoms, made self-consistent at the one k-point (¼, ¼, ¼). Each run begins with a rough one in PBEsol, which in a charged cell gives a BRMIX warning, as it starts from neutral atoms. Every run is a single point at a structure that r²SCAN relaxed in our DFT code, in a cell that a learned potential had quenched. A defect's structure is a minimum from a search about one site. It needn't be the lowest there, nor its charge the stable one. The cell has one defect for about 100 O, and a uniform background cancels any charge. Its O are matched to the perfect film's by the least movement, which also names any vacant site, and a distance from the defect is from the nearest of that site and its H. r²SCAN and LAK are meta-GGAs, and HSE06 is a screened hybrid. A shift is a core electron's binding energy, as XPS sees it, less its element's mean in the perfect cell. An initial-state shift has no hole, and is that of the depth of r²SCAN's 1s level, for the metals too. A shift with the hole comes from the cost in total energy of taking an electron from one atom's O 1s, In 3d, Ga 2p or Zn 2p shell and out of the cell, while the valence electrons relax, without spin, and the atoms and the other core electrons are held. That cost less the 1s level's depth is set against its mean over eight O, or two atoms of that metal, drawn at random from the perfect cell, and the difference is added to the initial-state shift. A defect's cell is aligned with the perfect one on the levels of the half of the atoms that lie furthest from the defect. The atoms described are any hydroxyl's O, the nearest metal to any H on metal and, where electrons are trapped, the nearby metal or pair of metals whose spheres gain most s electrons in r²SCAN. Beside an H, those must also match the metals that hold the electrons in our DFT code. If that leaves no O or no metal, the most changed one is added, which is that within 4 Å whose 1s level the defect moves most, up or down. In, Ga and Zn count as bonded to O within 2.65, 2.35 and 2.5 Å, and to H within 2.45, 2.2 and 2.25, and H to O within 1.3.", "film's_making": "The film is modelled by 7 cubic, periodic and stoichiometric cells of 174 atoms, with no surface and no hydrogen of their own. A learned potential cooled each from a melt, at 10 K/ps from 1,900 to 700 K, at no pressure. 1 more of this film's cells was dropped for beginning to crystallise. r²SCAN relaxed the cells to zero pressure, though a cube keeps a shear stress of about 1 GPa, and aged them: it put a vacancy (neutral, and +2) or a proton at each O, or a hydride beside each metal atom, relaxed, undid that and relaxed again, and kept any form that was over 0.04 eV lower with no O–O or metal–metal bond. A wider search can still find lower ones. A sputtered or ALD film isn't made so, and its structure may differ.", "known_errors": "An initial-state shift can have the wrong sign beside a defect: in our first 450 or so defects, r²SCAN's hole added 0.4 to 1.0 eV at a hydroxyl, and took 0.3 to 1.0 eV from a metal with trapped electrons, 0.2 ± 0.1 from a hydride's metal and 0.1 ± 0.2 from an O beside a vacancy. Beside a charged defect that was alone, with no free carriers, the shifts would be roughly 0.2 eV higher for each positive charge and lower for each negative one, which can be 100% of them, and that isn't added. The few drawn atoms leave the zero of the shifts with a hole unsure by about 0.04 eV, or 8% of a shift of 0.5 eV. In five defects' cells, a cutoff of 600 eV or four k-points moved r²SCAN's shifts by at most 0.01 eV, or 2% of their mean size. Between gases, such shifts were within about 5% of those of PySCF with all electrons, though each metal had only two or three gases. No larger cell was tried, and no second code has repeated a film.", "lab_check": "Against hydroxyls' measured O 1s shifts in eight crystalline hydroxides and oxyhydroxides, r²SCAN's were 14% (0.16 eV) off on average, mostly too small, which passes our bar of 25%. LAK's and HSE06's were 12% off. In amorphous InGaZnO₄, ZnGa₂O₄ and ZnAl₂O₄, seven separations of O 1s from a metal's line, less the same in that metal's own oxide, were 92% (0.23 eV) off in r²SCAN, which misses that bar, though the sources themselves scatter by 0.1 to 0.3 eV. The shifts of metal–metal bonds in GaSe and InSe had the right sign and were 33% too small, but are too few for a test. No shift at a vacancy or a hydride was checked.", "series": "XPS shifts: oxygen vacancies in amorphous In–Ga–Zn oxide (In:Ga:Zn = 4:1:1)", "cell": {"name": "cell 2, site 136, from a later search", "atoms_with_no_defect": "In48 Ga12 Zn12 O102", "side_Å": 13.23, "film's_density_g/cm³": 6.37}, "charge": "+2", "metals_about_the_vacant_site_in_the_perfect_film": "In4", "atoms_within_4_Å_of_the_defect_or_described_below,_by_their_numbers_in_this_cell,_xyz_in_Å": "the vacant site: 0.00 0.00 0.00; O 114: 0.60 -1.36 0.78; O 131: -1.10 0.54 -1.22; In 31: -1.16 -1.43 -0.68; In 35: 0.49 2.25 -0.21; O 126: 1.58 1.11 1.34; In 27: 2.45 -0.27 -0.10; In 8: 0.32 -0.09 2.53; O 162: 1.89 1.14 -1.60; O 135: -1.27 2.26 0.85; In 41: 0.09 1.07 -2.96; In 30: -2.78 1.73 -0.65; O 156: -0.09 -3.10 -1.25; O 140: -2.70 -1.99 0.74; O 138: 0.40 -0.93 -3.30; O 98: -0.19 3.00 -2.09; O 99: 2.84 -1.81 -1.57; In 44: 0.69 -3.61 0.66; Zn 68: 1.31 -2.57 -2.63; O 167: -2.61 -1.99 -2.23", "about_this_form": ["The film doesn't go back once this defect is undone, so its changes include a lasting rearrangement."], "atoms": [{"line": "O 1s of atom 114", "is": "the most changed O within 4 Å", "neighbours_(and_how_many_O_each_metal_has)": "In at 2.19 Å (5 O), In at 2.25 Å (5 O), In at 2.29 Å (5 O), In at 2.32 Å (6 O)", "from_the_defect_Å": 1.68, "in_the_perfect_film": "In at 2.10 Å (5 O), In at 2.12 Å (6 O), In at 2.16 Å (6 O), In at 2.24 Å (6 O)", "moved_from_there_Å": 1.03, "initial-state_shift_in_r²SCAN_eV": 0.55, "of_which_the_change_from_the_perfect_film_eV": 0.72, "shift_with_the_hole_eV": {"r²SCAN": 0.12, "LAK": 0.13, "HSE06": 0.13}}, {"line": "In 3d of atom 31", "is": "the most changed metal within 4 Å", "neighbours": "O at 2.05, 2.07, 2.16, 2.19 and 2.29 Å; nearest metal In at 3.16 Å", "from_the_defect_Å": 1.97, "in_the_perfect_film": "O at 2.05, 2.13, 2.14, 2.14, 2.29 and 2.63 Å; nearest metal Ga at 3.08 Å", "moved_from_there_Å": 0.49, "initial-state_shift_in_r²SCAN_eV": 0.36, "of_which_the_change_from_the_perfect_film_eV": 0.5, "shift_with_the_hole_eV": {"r²SCAN": 0.32, "LAK": 0.33, "HSE06": 0.35}}], "other_atoms_within_4_Å": {"columns": "the atom (and its neighbours), its distance from the defect in Å, its initial-state shift in r²SCAN, and the change in that from the perfect film, in eV", "rows": ["O 131 (In4, was In2Ga) 1.73 0.40 0.42", "In 35 (6 O) 2.31 -0.14 0.28", "O 126 (In4) 2.35 0.52 0.65", "In 27 (6 O) 2.47 0.52 0.38", "In 8 (5 O, was 6 O) 2.56 0.30 0.35", "O 162 (In3Ga) 2.73 0.69 0.36", "O 135 (In2Ga) 2.73 -0.22 -0.18", "In 41 (5 O) 3.15 0.20 -0.18", "In 30 (5 O, was 4 O) 3.33 -0.23 0.04", "O 156 (In3Zn) 3.34 0.29 0.16", "O 140 (In4) 3.43 0.33 0.25", "O 138 (InZn2, was In2Zn2) 3.46 -0.24 -0.29", "O 98 (In3) 3.66 0.04 -0.19", "O 99 (In2GaZn) 3.72 0.36 0.24", "In 44 (5 O) 3.73 0.30 0.32", "Zn 68 (5 O, was 6 O) 3.91 -0.16 0.13", "O 167 (In3Ga) 3.97 0.49 0.48"]}, "initial-state_shifts_in_r²SCAN_of_the_cell's_101_O": {"mean_change_from_the_perfect_film_of_the_11_within_4_Å_eV": 0.24, "greatest_eV": {"here": 1.08, "at_the_same_sites_in_the_perfect_film": 0.87}, "number_over_+0.8_eV": {"here": 1, "at_the_same_sites_in_the_perfect_film": 1}}, "rough_addition_to_the_shifts_beside_the_defect_if_it_were_alone,_with_no_background_or_free_carriers,_as_a_point_charge_in_the_film's_calculated_static_permittivity_eV": 0.36, "mean_seconds_for_one_hole_on_16_vCPUs,_with_the_last_two_starting_from_r²SCAN's_orbitals": {"the start in PBEsol": 263, "r²SCAN": 358, "LAK": 454, "HSE06": 2554}, "run_times": ["r²SCAN ground state, with core levels and field gradients, in VASP, 2 runs (173 to 174 atoms): 924 to 928 s each on 16 vCPUs (AMD EPYC).", "single points with a core hole in r²SCAN, then LAK, then HSE06, in VASP, 2 runs (173 atoms): 3,507 to 3,756 s each on 16 vCPUs (Intel Xeon).", "LAK ground state, with core levels and field gradients, in VASP (173 atoms): 750 s on 16 vCPUs (Intel Xeon).", "HSE06 ground state, with core levels and field gradients, in VASP (173 atoms): 2,423 s on 16 vCPUs (Intel Xeon)."]}